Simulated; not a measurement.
{"formula": "Li2O2", "space_group": "C2/m", "property": "point defect", "of": {"defect": "Cl on O's site"}, "method": {"name": "HSE06 supercell at one k-point, with the atoms held where r²SCAN left them after a search in PBEsol, and corrected for its size", "program": "VASP 6.6.1, with our DFT code for the band gap and the permittivities, and pydefect 0.10.1 for the correction"}, "notes": ["Charges from +1 to −1 were calculated, in a supercell of 96 atoms whose images lie 10.4 Å apart. There, at one mean-value k-point, away from Γ, VASP relaxed eleven defect structures with PBEsol, and then, with r²SCAN, the best at each charge that the defect held. A relaxation stops, often at its first step in the second functional, once it is predicted to gain under 4 meV more in the first or 8 meV in the second, and that gain is counted. One that runs out of steps may have up to 50 meV left. The size correction (after Kumagai and Oba) uses a static permittivity of 4.3 to 10.1 by axis.", "Only the nearest neighbours are listed, so longer bonds may be left out.", "The remaining notes are on the crystal's structure and ground state.", "The gap in r²SCAN is typically 20 to 30% too narrow, by our tests."], "caution": "Some of these results are doubtful; see the notes after them.", "values": {"host_band_gap_eV": 4.9, "stable_charges": [1, 0, -1], "transition_levels": [{"charges": "+1/0", "above_valence_band_eV": 1.28, "below_conduction_band_eV": 3.62}, {"charges": "0/-1", "above_valence_band_eV": 2.61, "below_conduction_band_eV": 2.3}]}, "structure": {"cell": {"a": 5.631, "b": 3.473, "c": 3.885, "beta": 112.48}, "sites": [["Li", "4i", 0.2167, 0, 0.2509], ["O", "4i", 0.1133, 0, 0.6837]], "relaxed_in": "r²SCAN", "starting_structure": "a calculated one from the Alexandria database"}, "ground_state": {"method": "r²SCAN", "program": "our DFT code", "energy_above_hull_meV_per_atom": 22, "magnetic_order": "none"}, "notes_on_the_results": {"notes": ["VASP then ran HSE06 on three of the defect's structures and on the perfect cell, with the atoms held. Those are the states that were stable in r²SCAN or might become so, and the hybrid hasn't tested any other charge. The valence-band top is the perfect cell's highest level, moved by r²SCAN's step from its k-point to the true top, and the gap of 4.9 eV is HSE06's by our DFT code.", "As the Fermi level rises through the gap, the defect's charge goes from +1 to 0, then −1. (+1/0) lies 1.28 eV above the valence-band top and 3.62 eV below the conduction-band bottom. (0/−1) lies 2.61 eV above the valence-band top and 2.30 eV below the conduction-band bottom.", "Counting from the valence-band top, the study from r²SCAN's energies, in the same gap, has (+1/0) at 1.11 eV; (0/−1) at 2.63 eV.", "At a charge of +1, it has 1 O at 1.66 Å, where O had 1 O at 1.51 Å. At a charge of 0, with one unpaired electron and 73% of the atoms' spin on one O, it has 5 Li at 2.14 to 2.27 Å and 1 O at 2.31 Å, where O had 1 O at 1.51 Å and 5 Li at 1.95 to 2.05 Å, and lies 0.3 Å off the site. At a charge of −1, it has 5 Li at 2.10 to 2.53 Å, where O had 1 O at 1.51 Å and 5 Li at 1.95 to 2.05 Å (of which 1 O is now 2.74 Å away), and lies 0.9 Å off the site.", "At a charge of −1, HSE06 leaves a force of 0.8 eV/Å, net of any in the perfect cell, on an atom, so that state might gain up to some tenths of an eV by relaxing.", "In the study in r²SCAN, the last hole at a charge of +1 is bound hardly more deeply, if at all, than one that traps itself in the perfect crystal, which gains 0.99 eV with its self-interaction avoided. So it may belong or pass to the host, and that charge may not be stable. In the study in r²SCAN, the last electron at a charge of −1 is bound hardly more deeply, if at all, than one that traps itself in the perfect crystal, which gains 2.15 eV with its self-interaction avoided. So it may belong or pass to the host, and that charge may not be stable. HSE06 often makes so wide a gap too narrow, by a few tenths of an eV or, in the widest, by over 2 eV, so levels may lie further from one edge or both than is given, and one just inside the true gap may be missed.", "The remaining notes are on the crystal's structure and ground state.", "The crystal lies 22 meV per atom above another structure of this formula, one from the Materials Project in space group P6_3/mmc."], "on_the_method": {"known_error": "Twenty donors' levels were 0.13 eV from measured ones on average, but the eight deeper than 0.1 eV were 0.3 off and the worst 1.2."}}, "run_times": {"this_property": ["Our DFT code, r²SCAN single point (4 atoms, 245 k-points): 5 s on 4 vCPUs (AMD EPYC).", "Our DFT code, HSE06 single point with band energies (4 atoms, 144 k-points, bands at 2 k-points): 8 s on 16 vCPUs (AMD EPYC).", "Our DFT code, r²SCAN single point with band energies (4 atoms, 567 k-points, bands at 4 k-points): 6 s on 4 vCPUs (AMD EPYC).", "Our DFT code, r²SCAN DFPT Γ-point phonons, permittivity and Born charges with their ground state (4 atoms, 245 k-points, further k-points of its own for the field's response): 15 s on 4 vCPUs (AMD EPYC).", "pydefect, finite-size charge corrections, 12 runs: 2 to 3 s each on 4 vCPUs, summing to 26 s.", "Its runs, timed or not, include those on the perfect crystal, and the semilocal search for the defect's structures."]}}